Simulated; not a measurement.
{"material": "Pd(111) on C(001) (diamond structure)", "family": "metal films on covalent crystals", "design": {"metal": "Pd(111)", "substrate": "diamond(001)"}, "interface": "Pd(111) on C(001) (diamond structure)", "metal_structure": "fcc", "model": "A clean film on a clean face, at 0 K. It is strained to a common cell with at least six of its atoms to a layer, and never to a smaller one or a multiple of that, even where the two lattices match, so it usually meets the face at many different sites. The work of adhesion is the work to part them, or twice the metal's surface energy if that is less. The contact angle follows from it by the Young–Dupré equation.", "method": "r²SCAN+rVV10 with PAW at 450 eV, in the DFT code. The learned potential PET-MAD searched for the face's reconstruction and the film's placing, and DFT relaxed the lowest that it found, with the ceramic's lower half held and the film's outer layers rigid. There is no dipole correction. Each material's crystal and surface energy, and an insulator's band edges, were calculated once beforehand, and aren't among this design's timed runs.", "check_against_measurements": {"summary": "This method failed its check. The work of adhesion was compared with published wetting, mostly read at second hand. Nearly all is of liquid drops, whose works were divided by 0.78, the median ratio of the liquids' measured tensions to the calculated surface energies. On 27 pairs, changes were 0.65 J/m² off, where 0.45 was allowed and predicting none gives 0.61, and the values were 0.7 J/m² too high on average, perhaps because the measured faces were oxidised. Changes of metal on one crystal were 0.44 off, against 0.70, and changes of crystal 0.92, against 0.36. The angle was not scored, and the height and the barrier are unchecked. Only six of the listed crystals were compared, and no film of Sb, Bi or a compound.", "properties": {}}, "known_limit": "The work to part is the strained film's, while the metal's surface energy is the unstrained one. The contact angle, the cap on the work of adhesion and any interface energy therefore mix the two, and may be biased where the strain changes the film's area by over 5%, as it does in this cell. The size of that bias wasn't calculated.", "work_of_adhesion_J_per_m2": 3.78, "work_to_part_J_per_m2": 3.9, "work_to_part_before_sides_relax_J_per_m2": 4.86, "work_to_part_by_PET_MAD_J_per_m2": 3.08, "given_back_as_sides_relax_J_per_m2": {"film": 0.13, "ceramic": 0.83}, "contact_angle_degrees": 0, "metal_surface_energy_J_per_m2": 1.89, "ceramic_surface_energy_mean_of_both_faces_J_per_m2": 5.57, "first_layer_above_highest_ceramic_atom_angstrom": 1.9, "first_layer_to_nearest_ceramic_atom": {"Pd–C": {"least_angstrom": 2.0, "mean_angstrom": 2.05, "film_atoms": 7, "film_atoms_near_the_least": 7, "near_means_within_angstrom": 0.35}}, "in_the_top_angstrom_of_a_cell_of_the_bare_face": "4 C", "area_angstrom2": 50.6, "film_principal_strains": [0.0557, 0.0449], "angle_as_laid_between_film_shortest_in_plane_bond_and_face_shortest_repeat_degrees": 29.7, "k_mesh": [5, 3, 1], "electron_barrier_with_HSE06_edges_eV": 4.34, "ceramic_HSE06_gap_on_its_mesh_eV": 5.34, "barrier_range_over_the_middle_atoms_eV": 0.38, "barrier_definition": "The bulk's HSE06 conduction edge, lined up on the electrostatic potential at the slab's middle atoms, less the slab's r²SCAN+rVV10 Fermi level. The range is the span of those atoms' line-ups. That span is between single sites of a thin, relaxed slab, and isn't the mean's error. In 173 test designs the innermost atoms alone moved the mean by at most about 0.25 eV.", "bulk_HSE06_and_r2SCAN_edges_seconds_on_16_CPUs": 7, "structure_relaxed_by_PET_MAD": {"cell_angstrom": [[0.0, 5.032, 0.0], [-10.064, -2.516, 0.0], [0.0, 0.0, 27.302]], "elements": ["C", "C", "C", "C", "C", "C", "C", "C", "C", "C", "C", "C", "C", "C", "C", "C", "C", "C", "C", "C", "C", "C", "C", "C", "C", "C", "C", "C", "C", "C", "C", "C", "C", "C", "C", "C", "C", "C", "C", "C", "C", "C", "C", "C", "C", "C", "C", "C", "C", "C", "C", "C", "C", "C", "C", "C", "C", "C", "C", "C", "C", "C", "C", "C", "C", "C", "C", "C", "C", "C", "C", "C", "C", "C", "C", "C", "C", "C", "C", "C", "Pd", "Pd", "Pd", "Pd", "Pd", "Pd", "Pd", "Pd", "Pd", "Pd", "Pd", "Pd", "Pd", "Pd", "Pd", "Pd", "Pd", "Pd", "Pd", "Pd", "Pd", "Pd", "Pd", "Pd", "Pd", "Pd", "Pd", "Pd"], "positions_angstrom": [[-4.344, 1.26, 5.5], [-4.344, 3.776, 5.5], [-9.376, -1.256, 5.5], [-9.376, 1.26, 5.5], [-0.688, 1.26, 5.5], [-0.688, 3.776, 5.5], [-5.72, -1.256, 5.5], [-5.72, 1.26, 5.5], [-3.866, 0.002, 6.179], [-3.866, 2.517, 6.179], [-8.898, 2.517, 6.179], [-8.898, 0.002, 6.179], [-1.166, 0.002, 6.179], [-1.166, 2.518, 6.179], [-6.198, 2.518, 6.179], [-6.198, 0.002, 6.179], [-5.032, 0.001, 7.237], [-5.032, 2.517, 7.237], [-0.0, 0.001, 7.237], [-0.0, 2.517, 7.237], [-2.516, 0.001, 6.983], [-2.516, 2.517, 6.983], [-7.548, 2.517, 6.983], [-7.548, 0.001, 6.983], [-2.516, 1.259, 7.928], [-2.516, 3.775, 7.928], [-7.548, -1.257, 7.928], [-7.548, 1.259, 7.928], [-5.032, 1.259, 8.072], [-5.032, -1.257, 8.072], [-0.0, 1.259, 8.072], [-0.0, 3.775, 8.072], [-3.774, 1.258, 8.896], [-3.774, 3.774, 8.896], [-8.806, -1.258, 8.896], [-8.806, 1.258, 8.896], [-1.258, 1.258, 8.896], [-1.258, 3.774, 8.896], [-6.29, -1.258, 8.896], [-6.29, 1.258, 8.896], [-3.751, 0.0, 9.785], [-3.751, 2.516, 9.786], [-8.782, 2.516, 9.782], [-8.783, -0.0, 9.786], [-1.283, 0.0, 9.782], [-1.282, 2.516, 9.786], [-6.314, 2.516, 9.785], [-6.314, 0.0, 9.786], [-5.033, 0.0, 10.621], [-5.032, 2.516, 10.621], [-0.001, 0.001, 10.613], [-0.001, 2.516, 10.618], [-2.516, 0.0, 10.731], [-2.518, 2.516, 10.737], [-7.55, 2.516, 10.732], [-7.547, -0.0, 10.737], [-2.517, 1.253, 11.663], [-2.517, 3.78, 11.663], [-7.549, -1.263, 11.664], [-7.548, 1.263, 11.664], [-5.033, -1.257, 11.468], [-5.033, 1.259, 11.468], [-0.001, 3.782, 11.458], [-0.002, 1.252, 11.459], [-3.863, 1.254, 12.479], [-3.863, 3.779, 12.478], [-8.893, -1.264, 12.476], [-8.893, 1.264, 12.474], [-1.176, 1.252, 12.475], [-1.175, 3.781, 12.474], [-6.203, -1.262, 12.48], [-6.204, 1.263, 12.48], [-4.281, -0.001, 13.258], [-4.205, 2.516, 13.257], [-9.276, 2.515, 13.26], [-9.312, 0.0, 13.208], [-0.794, -0.0, 13.261], [-0.759, 2.517, 13.208], [-5.787, 2.515, 13.26], [-5.862, -0.0, 13.259], [-1.407, 5.003, 15.216], [0.003, 2.492, 15.193], [-4.149, 0.002, 15.275], [-3.068, 2.516, 15.068], [-6.993, -0.005, 15.074], [-5.911, 2.511, 15.276], [-8.654, 2.489, 15.214], [-1.462, 1.718, 17.355], [0.003, 4.193, 17.437], [-4.326, 1.699, 17.422], [-2.826, 4.19, 17.424], [-7.232, 1.674, 17.424], [-5.73, 4.214, 17.421], [-8.596, -0.798, 17.356], [-1.434, 3.357, 19.556], [0.004, 0.841, 19.556], [-4.309, 3.357, 19.556], [-2.872, 0.841, 19.556], [-7.185, 3.357, 19.556], [-5.747, 0.841, 19.556], [-8.622, 0.841, 19.556], [-1.434, 5.034, 21.802], [0.004, 2.518, 21.802], [-4.309, 0.002, 21.802], [-2.872, 2.518, 21.802], [-7.185, 0.002, 21.802], [-5.747, 2.518, 21.802], [-8.622, 2.518, 21.802]]}, "structure_relaxed_by_DFT": {"cell_angstrom": [[0.0, 5.032, 0.0], [-10.064, -2.516, 0.0], [0.0, 0.0, 27.302]], "elements": ["C", "C", "C", "C", "C", "C", "C", "C", "C", "C", "C", "C", "C", "C", "C", "C", "C", "C", "C", "C", "C", "C", "C", "C", "C", "C", "C", "C", "C", "C", "C", "C", "C", "C", "C", "C", "C", "C", "C", "C", "C", "C", "C", "C", "C", "C", "C", "C", "C", "C", "C", "C", "C", "C", "C", "C", "C", "C", "C", "C", "C", "C", "C", "C", "C", "C", "C", "C", "C", "C", "C", "C", "C", "C", "C", "C", "C", "C", "C", "C", "Pd", "Pd", "Pd", "Pd", "Pd", "Pd", "Pd", "Pd", "Pd", "Pd", "Pd", "Pd", "Pd", "Pd", "Pd", "Pd", "Pd", "Pd", "Pd", "Pd", "Pd", "Pd", "Pd", "Pd", "Pd", "Pd", "Pd", "Pd"], "positions_angstrom": [[-4.344, 1.26, 5.5], [-4.344, 3.776, 5.5], [-9.376, -1.256, 5.5], [-9.376, 1.26, 5.5], [-0.688, 1.26, 5.5], [-0.688, 3.776, 5.5], [-5.72, -1.256, 5.5], [-5.72, 1.26, 5.5], [-3.866, 0.002, 6.179], [-3.866, 2.517, 6.179], [-8.898, 2.517, 6.179], [-8.898, 0.002, 6.179], [-1.166, 0.002, 6.179], [-1.166, 2.518, 6.179], [-6.198, 2.518, 6.179], [-6.198, 0.002, 6.179], [-5.032, 0.001, 7.237], [-5.032, 2.517, 7.237], [-0.0, 0.001, 7.237], [-0.0, 2.517, 7.237], [-2.516, 0.001, 6.983], [-2.516, 2.517, 6.983], [-7.548, 2.517, 6.983], [-7.548, 0.001, 6.983], [-2.516, 1.259, 7.928], [-2.516, 3.775, 7.928], [-7.548, -1.257, 7.928], [-7.548, 1.259, 7.928], [-5.032, 1.259, 8.072], [-5.032, -1.257, 8.072], [-0.0, 1.259, 8.072], [-0.0, 3.775, 8.072], [-3.774, 1.258, 8.896], [-3.774, 3.774, 8.896], [-8.806, -1.258, 8.896], [-8.806, 1.258, 8.896], [-1.258, 1.258, 8.896], [-1.258, 3.774, 8.896], [-6.29, -1.258, 8.896], [-6.29, 1.258, 8.896], [-3.75, 0.0, 9.785], [-3.75, 2.516, 9.785], [-8.781, 2.517, 9.781], [-8.781, 0.001, 9.786], [-1.283, 0.001, 9.781], [-1.283, 2.516, 9.786], [-6.314, 2.516, 9.785], [-6.314, 0.0, 9.785], [-5.033, 0.0, 10.618], [-5.031, 2.516, 10.618], [-0.0, 0.002, 10.608], [-0.0, 2.518, 10.618], [-2.515, 0.001, 10.736], [-2.518, 2.517, 10.74], [-7.549, 2.517, 10.735], [-7.547, 0.001, 10.74], [-2.517, 1.254, 11.67], [-2.517, 3.78, 11.67], [-7.548, -1.262, 11.67], [-7.548, 1.264, 11.669], [-5.032, -1.258, 11.463], [-5.032, 1.258, 11.463], [-0.0, 3.784, 11.456], [-0.0, 1.252, 11.457], [-3.859, 1.253, 12.478], [-3.859, 3.78, 12.477], [-8.89, -1.261, 12.475], [-8.89, 1.266, 12.474], [-1.174, 1.255, 12.475], [-1.173, 3.782, 12.474], [-6.205, -1.263, 12.477], [-6.205, 1.264, 12.476], [-4.281, -0.0, 13.254], [-4.211, 2.517, 13.258], [-9.276, 2.519, 13.261], [-9.306, 0.004, 13.216], [-0.788, 0.003, 13.261], [-0.758, 2.52, 13.216], [-5.784, 2.516, 13.254], [-5.854, 0.001, 13.258], [-1.407, 5.008, 15.188], [-0.002, 2.491, 15.168], [-4.175, -0.024, 15.255], [-3.07, 2.493, 15.042], [-6.996, -0.021, 15.041], [-5.891, 2.493, 15.255], [-8.659, 2.49, 15.188], [-1.46, 1.719, 17.327], [0.002, 4.186, 17.402], [-4.321, 1.696, 17.388], [-2.832, 4.188, 17.38], [-7.228, 1.672, 17.38], [-5.74, 4.212, 17.387], [-8.6, -0.796, 17.326], [-1.434, 3.342, 19.513], [0.004, 0.826, 19.513], [-4.31, 3.342, 19.513], [-2.872, 0.826, 19.513], [-7.185, 3.342, 19.513], [-5.747, 0.826, 19.513], [-8.622, 0.826, 19.513], [-1.434, 5.019, 21.76], [0.004, 2.504, 21.76], [-4.31, -0.012, 21.76], [-2.872, 2.504, 21.76], [-7.185, -0.012, 21.76], [-5.747, 2.504, 21.76], [-8.622, 2.504, 21.76]]}, "work_of_adhesion_is_capped": "The calculated work to part is larger than the metal's own work of cohesion, so the work of adhesion is the latter. The work to part is the interface's, and a margin of under about 0.1 J/m² doesn't settle which would break first.", "run_times": ["search of a film's placings with PET-MAD (108 atoms): 56 s on 16 vCPUs (AMD EPYC).", "r²SCAN+rVV10 relaxation of a slab, 5 runs (28 to 108 atoms): 58 to 282 s each on 16 vCPUs (AMD EPYC, Intel Xeon).", "r²SCAN+rVV10 levels of a slab (108 atoms): 63 s on 16 vCPUs (Intel Xeon)."]}